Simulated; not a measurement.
{"formula": "Mn3Nb(PO4)4", "space_group": "P1", "property": "surface energy and band edges", "of": {"face": "(1 0 0)", "terminations": ["3 O (out of 4 O), with O at 0.28 Å beneath it as cut", "O (out of 4 O), with O at 0.09 Å beneath it as cut"]}, "method": {"name": "r²SCAN+U (U = 1.7 eV on Mn) on a slab", "program": "dft"}, "notes": ["The cut shares one plane's atoms unevenly between the two sides, and a face that ends in a whole plane can have very different values.", "The cut breaks 8.4 Mn–O (2.07 to 2.47 Å) and 1.7 Nb–O (1.96 Å) bonds per nm², for the two new faces together.", "The slab's two sides differ, so its energy and stress are their means, and any pair of numbers is in the order of the terminations.", "With a U, the d or f electrons at a face may have several states, and no other was sought.", "The slab is bare and stoichiometric. A learned potential (PET-OMat) chose its cut.", "The remaining notes are on the crystal's structure and ground state.", "In our tests on oxides, the gap in r²SCAN with a U missed measured ones by 0.5 eV on average, and was about as often too wide as too narrow.", "r²SCAN+U can choose the wrong magnetic order, or give one to a crystal that really has none."], "caution": "Some of these results are doubtful; see the notes after them.", "values": {"mean_surface_energy_J_per_m2": null, "ionisation_energy_eV": null, "electron_affinity_eV": null}, "structure": {"cell": {"a": 4.954, "b": 6.01, "c": 9.939, "alpha": 89.54, "beta": 88.68, "gamma": 89.56}, "sites": [["Mn", "1a", 0, 0, 0], ["Mn", "1a", 0.1394, 0.4854, 0.4407], ["Mn", "1a", 0.503, 0.4877, 0.947], ["Nb", "1a", 0.6326, 0.9805, 0.5071], ["P", "1a", 0.2264, 0.9862, 0.3189], ["P", "1a", 0.4768, 0.9753, 0.8244], ["P", "1a", 0.646, 0.4791, 0.6388], ["P", "1a", 0.9529, 0.4956, 0.1236], ["O", "1a", 0.2454, 0.9928, 0.1717], ["O", "1a", 0.2611, 0.4816, 0.0937], ["O", "1a", 0.3306, 0.176, 0.8851], ["O", "1a", 0.3362, 0.7682, 0.8848], ["O", "1a", 0.3493, 0.4816, 0.6138], ["O", "1a", 0.3779, 0.177, 0.3942], ["O", "1a", 0.3822, 0.79, 0.3907], ["O", "1a", 0.4153, 0.9756, 0.6646], ["O", "1a", 0.7264, 0.4797, 0.7839], ["O", "1a", 0.7779, 0.9769, 0.827], ["O", "1a", 0.7854, 0.2731, 0.5641], ["O", "1a", 0.7871, 0.6825, 0.5614], ["O", "1a", 0.8, 0.3051, 0.0514], ["O", "1a", 0.8178, 0.7048, 0.0668], ["O", "1a", 0.9228, 0.475, 0.2764], ["O", "1a", 0.9339, 0.9815, 0.3764]], "relaxed_in": "r²SCAN+U (U = 1.7 eV on Mn)", "starting_structure": "a calculated one from the Materials Project", "slab": {"atoms": 240, "thickness_A": 24.8, "surface_cell": {"a": 9.94, "b": 12.02, "gamma": 89.5}}}, "ground_state": {"method": "r²SCAN+U", "program": "dft", "energy_above_hull_meV_per_atom": 69, "magnetic_order": "antiferromagnetic"}, "notes_on_the_results": {"notes": ["As cut, the slab has an electric field inside, from a polar cut or from charge that passes between its sides, and it wasn't relaxed. Another termination of this face needn't have one. Such a field tilts a slab's levels, and makes its energy depend on its thickness. So its figures are unreliable, and none is given as a value.", "The remaining notes are on the crystal's structure and ground state.", "The crystal's relaxation began in space group Pm with 24 atoms in the primitive cell, and didn't keep that symmetry."], "on_the_method": {"known_error": "None applies, since it gives no value."}}, "run_times": {"this_property": ["The learned potential PET-OMat, first guess at the structure, which DFT may not use (48 atoms): 20 s on 4 vCPUs (AMD EPYC).", "The learned potential PET-OMat, screening and relaxations of candidate slabs, 10 runs: from 8 s (at most 96 atoms) to 11 min (at most 200 atoms, 7 faces) on 16 vCPUs, summing to 49 min.", "r²SCAN+U single point, 27 runs (spin-polarised): from 53 s (48 atoms, 72 k-points) to 46 min (240 atoms, 9 k-points, cell with vacuum) on 16 vCPUs, summing to 6.0 h.", "r²SCAN+U single point, 6 runs (spin-polarised, cell with vacuum): from 17 min (144 atoms, 30 k-points) to 75 min (240 atoms, 30 k-points) on 32 vCPUs (Intel Xeon), summing to 3.8 h.", "r²SCAN+U relaxation in a fixed cell, 7 runs (spin-polarised): from 6.6 min (48 atoms, 72 k-points, 8 steps) to 36 min (240 atoms, 4 k-points, cell with vacuum, 11 steps) on 16 vCPUs (Intel Xeon), summing to 2.1 h.", "r²SCAN+U single point with band energies, 4 runs (spin-polarised): from 36 s (48 atoms, 40 k-points, bands at 1 k-point) to 35 min (240 atoms, 9 k-points, bands at 14 k-points, cell with vacuum) on 16 vCPUs, summing to 68 min.", "HSE06 single point with band energies (48 atoms, 18 k-points, bands at 1 k-point, spin-polarised): 1.9 min on 32 vCPUs (Intel Xeon).", "HSE06 single point, 2 runs (spin-polarised, cell with vacuum): 2.7 h (96 atoms, 6 k-points) and 4.4 h (144 atoms, 4 k-points) on 32 vCPUs (Intel Xeon).", "Together these used 510 vCPU-hours.", "These runs were for 8 cuts of its faces together."]}}